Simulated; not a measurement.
{"formula": "Ba2P", "space_group": "Pnnm", "property": "electric field gradients and quadrupole couplings", "method": {"name": "r²SCAN+rVV10", "program": "dft", "known_error": "In our tests on 74 crystals, none a known magnet or with a U, 83 quadrupole couplings lay typically 10% from the measured ones, but small ones can be far off, and in four salts with nearly degenerate d orbitals Fe's Mössbauer splittings were mostly 1.6 to 3 times too large."}, "notes": ["The gradients are for atoms at rest. Vzz is the tensor's principal value of largest size. A coupling is the size of eQVzz/h, for the isotope's tabulated quadrupole moment Q (Stone, IAEA, INDC(NDS)-0833, 2021).", "The gradients are those of the magnetic state, whose order, uneven filling of the orbitals or slight distortion can give a site a gradient or an asymmetry that the structure's symmetry forbids. Where it makes a site's atoms differ, the largest is given. An NQR line leaves out the hyperfine field of that order, which would split it."], "caution": "Some of these results are doubtful; see the notes after them.", "structure": {"cell": {"a": 7.614, "b": 7.625, "c": 4.691}, "sites": [["Ba", "4g", 0.2817, 0.3179, 0], ["P", "2a", 0, 0, 0]], "relaxed_in": "r²SCAN+rVV10", "starting_structure": "a calculated one from the Alexandria database"}, "values": {"sites": {"Ba": {"Vzz_1e21_V_per_m2": -17.4, "asymmetry": 1.0, "isotope": "137Ba", "quadrupole_coupling_size_MHz": 99.5, "highest_NQR_line_MHz": 57.4}, "P": {"Vzz_1e21_V_per_m2": -1.62, "asymmetry": 0.48}}}, "ground_state": {"method": "r²SCAN+rVV10", "program": "dft", "energy_above_hull_meV_per_atom": null, "magnetic_order": "antiferromagnetic"}, "notes_on_the_results": {"notes": ["At P, a coarser mesh of k-points may change the gradient by up to a quarter, or by 0.04 × 10²¹ V/m² where it is small.", "Where the asymmetry is near 1, Vzz's sign and axis say little.", "The remaining notes are on the crystal's structure and ground state.", "Each spin is spread over several atoms or lies between them. The spin density's absolute value adds up to 0.71 μB per formula unit, and the moments within atomic spheres, without their signs, to 0.02. The state that counts as parallel spins has a net moment of 0.86 μB per formula unit. DFT often gives a metal weak moments that the real one lacks, so this one's may not be real.", "The ground state's bands, in r²SCAN+rVV10, touch or overlap only slightly, and that functional can close a real gap.", "Another opposed order of its spins, which wasn't relaxed, may lie as low, and would have somewhat different moments and bands."]}, "run_times": {"this_property": ["r²SCAN+rVV10 single point with electric field gradients, 3 runs (6 atoms, spin-polarised): from 4.8 min (1,458 k-points) to 7.2 min (648 k-points) on 16 vCPUs (Intel Xeon), summing to 18 min.", "r²SCAN+rVV10 single point with electric field gradients (6 atoms, 648 k-points, spin-polarised): 5.2 min on 4 vCPUs (Intel Xeon).", "Together these used 5.2 vCPU-hours."]}}